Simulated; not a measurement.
{"formula": "Pb3(AsO4)2", "space_group": "P2_1/c", "property": "lattice thermal conductivity", "of": {"temperature_K": 300}, "method": {"name": "the phonons' Boltzmann equation with three-phonon, four-phonon and isotope scattering, and wave-like tunnelling between branches, on forces from r²SCAN", "program": "The DFT code, phono3py 4.13 and FourPhonon 1.3, with our own scripts for the force constants", "known_error": "In our tests near 300 K, some in PBEsol, crystals that were too anharmonic for this method or had imaginary modes came out at 0.3 to 4 times the measured value."}, "notes": ["An element's sites are numbered in the order in which the structure lists them.", "Wavevectors q are in the reciprocal axes of the conventional cell.", "The vibrations are calculated without spin–orbit coupling, which can shift them with such heavy atoms.", "The remaining notes are on the crystal's structure and ground state.", "The gap in r²SCAN is typically 20 to 30% too narrow, by our tests.", "With spin–orbit coupling a gap in r²SCAN is usually too narrow, so it needn't be nearer the real one than the gap without."], "caution": "Some of these results are doubtful; see the notes after them.", "structure": {"cell": {"a": 7.511, "b": 6.221, "c": 9.434, "beta": 114.78}, "sites": [["Pb", "2a", 0, 0, 0], ["Pb", "4e", 0.3776, 0.0882, 0.7873], ["As", "4e", 0.2028, 0.5181, 0.9026], ["O", "4e", 0.0359, 0.0354, 0.7203], ["O", "4e", 0.255, 0.201, 0.5233], ["O", "4e", 0.2799, 0.7378, 0.0162], ["O", "4e", 0.3195, 0.0306, 0.2844]], "relaxed_in": "r²SCAN", "starting_structure": "a measured one from the Crystallography Open Database"}, "values": {"conductivity_W_per_m_K": null}, "ground_state": {"method": "r²SCAN", "program": "dft", "energy_above_hull_meV_per_atom": 0, "magnetic_order": "none"}, "notes_on_the_results": {"notes": ["The conductivity isn't settled, since at 300 K the calculated widths of its phonons are on average 10.3% of their frequencies, and we trust this perturbation theory only up to 8%. The fitted force constants give no imaginary phonon.", "The solution itself came to 0.74 W/(m K), as a mean over directions. That and the figures below may be far off, and count as no values. In our tests, crystals that were too anharmonic mostly came out at 0.4 to 0.9 times their measured conductivities, but CuI at 4 times. The force constants were fitted to the forces in 70 randomly displaced supercells, with Born charges found by perturbation theory with r²SCAN.", "By direction, the solution came to 0.75 W/(m K) along a, 0.66 along b and 0.78 along c, and its principal values are 0.66, 0.74 and 0.82. The lowest lies along b.", "The heat capacity is 2.13 MJ/(m³ K). In displacements as large as classical thermal motion's, the cubic forces are 16% of the harmonic ones. The strongest bonds set that figure, which says little of a loosely held atom. Over all the modes, most of which carry little heat, the phonons' widths are on average 10.3% of their frequencies. Four-phonon collisions make 23% of the scattering of those that carry the heat.", "Half of the heat is carried by phonons below 30 cm⁻¹, and nine tenths below 396, in a spectrum that reaches 881 and whose widest gap runs from 451 to 723. Half is carried by free paths of over 4.7 nm, in modes that hold 0.66% of the heat capacity. Half is carried by phonons that are faster than 1.6 km/s, and half by those that live longer than 3.1 ps. These medians follow whichever modes still carry the heat, so more scattering can raise them.", "By frequency, in steps of 50 cm⁻¹ from zero, the shares of the heat are 62, 10, 4, 4, 2, 1, 3, 4 and 5%, with 5% above 450. By branch, counted from the lowest at each wavevector, the first 6 carry 20, 24, 15, 1, 1 and 1%, and the other 72 together 39%.", "These are the 8 modes with the largest shares of the heat on this mesh of 245 wavevectors, each with its number of equivalent wavevectors, its frequency, speed and lifetime, and their joint share: branch 1 at q = (0, 1/7, 0), ×2, 14 cm⁻¹, 1.8 km/s, 24 ps, 3.6%; branch 2 at q = (0, 0, 1/5), ×2, 14 cm⁻¹, 1.8 km/s, 23 ps, 3.2%; branch 3 at q = (1/7, 0, 0), ×2, 26 cm⁻¹, 3.4 km/s, 6.7 ps, 3.1%; branch 1 at q = (1/7, 0, 0), ×2, 12 cm⁻¹, 2.0 km/s, 18 ps, 2.7%; branch 2 at q = (1/7, 1/7, 0), ×4, 19 cm⁻¹, 1.9 km/s, 9.8 ps, 2.7%; branch 3 at q = (0, 0, 1/5), ×2, 28 cm⁻¹, 3.3 km/s, 5.5 ps, 2.6%; branch 2 at q = (1/7, 0, 0), ×2, 13 cm⁻¹, 1.8 km/s, 19 ps, 2.5%; branch 2 at q = (0, 1/7, 0), ×2, 15 cm⁻¹, 1.9 km/s, 14 ps, 2.5%. The modes nearest Γ also stand for the longer waves that the mesh misses, so their shares, and those of the lowest frequencies, depend on the mesh. The four-phonon rates are sampled at random, so the lifetime and share of a mode that is scattered mostly that way can be far off.", "It would be 16% higher without four-phonon scattering, the same with one isotope of each element, and the same by relaxation times. Tunnelling between modes gives 53% of it, or 0.39 W/(m K), which is left out of the shares of the heat above. Our own correction for the longest sound waves, which phono3py's mesh samples poorly, gives 8% of the conductivity. In grains of 100 nm, whose walls scatter every phonon, it is 0.70 W/(m K), or 95% as much. That includes 0.39 W/(m K) of tunnelling, which was calculated again with the walls' scattering added to the modes' widths. Of the heat in those grains, tunnelling aside, half is carried below 34 cm⁻¹ and nine tenths below 407, and the lowest three branches carry 54%. With tunnelling, the conductivity within such a grain is 0.71 W/(m K) along a, 0.63 along b and 0.74 along c. Tunnelling isn't calculated again for the mean values without four-phonon scattering and with one isotope of each element, but is held at 0.39 W/(m K).", "By the fitted force constants, the lowest optical mode at Γ is 40 cm⁻¹, with 90% of its kinetic energy on Pb (76% on Pb2 and 14% on Pb1); and the lowest mode of the waves that double the cell, at q = (1/2, 1/2, 1/2), is 30 cm⁻¹, with 78% of its kinetic energy on Pb (44% on Pb2 and 34% on Pb1) and 18% on O. Under 40 cm⁻¹ the fit can be off by tens of cm⁻¹, and can hide a weak instability. A mode can be low because its atoms are heavy, so these shares needn't show which atom is held most loosely.", "At 300 K its phonons are strongly damped. Heat then also shifts their frequencies, which is left out, and can change the value by a third or more.", "In its harmonic spectrum, by frozen waves, a mode at Γ or on the zone's boundary is too soft, beside the calculation's noise, to be sure of its frequency or that it's real."]}, "run_times": {"this_property": ["Drawing of randomly displaced supercells: 2 s on 4 vCPUs (AMD EPYC).", "r²SCAN single point, 74 runs: from 8 s (104 atoms, 2 k-points) to 35 s (130 atoms, 4 k-points) on 16 vCPUs, summing to 23 min.", "r²SCAN DFPT permittivity and Born charges with their ground state (26 atoms, 24 k-points, further k-points of its own for the field's response): 29 s on 16 vCPUs (AMD EPYC).", "phono3py and FourPhonon, phonon Boltzmann transport with three-phonon scattering and randomly sampled four-phonon processes, after a fit of force constants to given forces (26 atoms, 245 three-phonon q-points): 10 min on 16 vCPUs (AMD EPYC).", "Together these used 8.9 vCPU-hours."]}}